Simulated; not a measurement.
{"fragment": "Al(CH3CH(CH2)CH3)(CH2CHCH2)", "formula": "AlC7H14", "abbreviations": {"CH3CH(CH2)CH3": "isobutyl, C4H9"}, "face": "NiAl(100)", "about": "Part of a network of reactions for the thermal atomic layer deposition of NiAl on itself. The slab was cut from the crystal at rev-vdW-DF2's lattice (a = 2.881 Å), and is 8.6 Å thick, with its lowest 57% of atoms held and Al outermost. In rev-vdW-DF2 its surface energy is 26% above that of the lowest face that was tried, (110), at chemical potentials midway between those of the film's equilibria with its two neighbouring solids. In rev-vdW-DF2's tests of this slab with Cl, CO and an adatom, a finer k-mesh than the energies' moved an energy of adsorption by up to 0.02 eV (1.4%), a wider cell (where the site was the same) by 0.007 eV (0.4%), and more held layers by 0.03 eV (1.9%), where the percentages are of those energies' mean size.", "method": "Plane-wave PAW DFT. rev-vdW-DF2 made the structures and vibrations, from starts that learned potentials proposed, and r²SCAN+rVV10, optB88-vdW and RPBE are single points on those structures. optB88-vdW is close kin to rev-vdW-DF2, so their agreement shows little, and RPBE has no dispersion, so it binds large fragments too weakly. A star marks what is adsorbed. Each fragment is alone in its cell on a clean face, where a film that grows is crowded and rough. Energies are electronic, with no zero-point energy unless they say so. The slab is Al48Ni36, with its lowest 48 atoms held, in a cell of 1.00 nm² by 27.5 Å, with a dipole correction. Its k-mesh is 2×2 shifted for structures and 3×3 shifted for energies, which are extrapolated from a Gaussian smearing of 0.2 eV. Each energy had a search for lower electronic states. rev-vdW-DF2's also tested for a magnet, and the other methods have spin only where it found one. Free molecules and solids were relaxed in rev-vdW-DF2 too, in cells and meshes of their own, and each method has one cutoff for them and the slab. Atoms count as bonded within 1.22 times the sum of their covalent radii plus 0.1 Å, and hollows of different stacking aren't told apart. Wavenumbers are with the slab held still, so by the reduced mass the stretch of a bond to one of its atoms is too low, by up to about half where that atom is much the lighter.", "search": "The learned potential PET-MAD relaxed 112 starts, which were made by docking it at random sites. It then tried 96 changes to the lowest. Another learned potential relaxed 144 more starts. DFT relaxed 5 of the proposed structures.", "known_errors": ["Against 9 binding energies of H, O and small molecules on Ru, Rh and Ir, derived from measurements, the mean absolute error was 0.33 eV (29% of the mean size) in rev-vdW-DF2, 0.49 (43%) in r²SCAN+rVV10, 0.33 (29%) in optB88-vdW and 0.29 (25%) in RPBE. In rev-vdW-DF2, all of them were too strong. RPBE's error is mostly that of NH₃ and two alkanes, which it binds too weakly or not at all. In rev-vdW-DF2, 7 differences between them of over 0.2 eV (0.61 on average) were 25% off, and 100% had the right sign. So rev-vdW-DF2 missed our pass mark (0.2 eV and 25%, with differences under 50% off and 85% right in sign). Trends between faces are barely tested. No measured case had a halogen, a precursor or a large ligand, or was on Mo or a compound.", "In all 26 whole reactions that were checked against tabulated enthalpies (of metal halides, carbonyls and RuO₄), all four methods put the way from the gaseous precursor to the film too far uphill, by a mean 1.6 to 1.9 eV a molecule (47% to 57% of the mean size). Their spread doesn't show this error, and how it's shared among the steps is unknown.", "A random 75 early fragments were searched again, about three times as hard and from another seed. In rev-vdW-DF2 that found a state over 0.1 eV lower (3% of a mean formation energy) in 6 of them, by at most 0.8 eV. The larger ones among them had had about 50 to 65 starts on PET-MAD, where later ones have 112."], "first_starts_that_became_something_else_on_PET-MAD": {"Al(CH3CH(CH2)CH3)* + CH2CHCH2*": 10, "Al(CH2CHCH2)* + CH3CH(CH2)CH3*": 4}, "formation_energy_eV": {"reaction": "Al(solid) + 7 CH4(g) → Al(CH3CH(CH2)CH3)(CH2CHCH2)* + 7 H2(g)", "rev-vdW-DF2": 3.35, "r²SCAN+rVV10": 3.9, "optB88-vdW": 3.1, "RPBE": 5.38, "range": "2.28 eV, 58% of their mean size (0.80 eV without RPBE)", "signs": "agree"}, "in_rev-vdW-DF2": {"bonded": "Al to 4 Al; C to 1 Al (×3)", "bonds_to_the_slab_Å": {"Al1–Al(s)": [2.72, 2.73, 2.73, 2.77], "C15–Al(s)": [2.12], "C18–Al(s)": [2.03], "C20–Al(s)": [2.03]}, "own_bonds_Å": {"Al1–C2": 2.0, "C2–C5": 1.54, "C5–C7": 1.53, "C5–C11": 1.53, "Al1–C15": 2.55, "C15–C18": 1.55, "C18–C20": 1.55}, "bader_charge_e": -1.78, "bader_charges_e": {"Al1": 0.98, "C2": -0.65, "C5": 0.09, "C7": 0.01, "C11": 0.02, "C15": -0.75, "C18": -0.57, "C20": -0.64}, "work_function_eV": {"clean": 4.22, "with_it": 4.11}, "largest_move_of_a_slab_atom_Å": 0.22, "poses_and_their_eV_above_it_on_the_structures_mesh": [["Al to 4 Al; C to 1 Al (×3)", 0.0], ["Al to 2 Al; C to 1 Al (×2)", 0.18], ["Al to 2 Al; C to 1 Al (×2)", 0.2], ["Al to 2 Al; C to 1 Al (×2)", 0.28]], "structure_Å": "Al1 0.00 0.00 1.92; C2 0.01 0.44 3.87; H3 -0.54 1.40 3.95; H4 -0.61 -0.30 4.41; C5 1.38 0.57 4.56; H6 1.21 0.75 5.64; C7 2.17 1.77 4.02; H8 2.40 1.64 2.95; H9 1.59 2.71 4.12; H10 3.12 1.90 4.55; C11 2.21 -0.71 4.43; H12 3.16 -0.63 4.97; H13 1.66 -1.58 4.82; H14 2.45 -0.92 3.37; C15 -0.07 -2.54 2.06; H16 -0.28 -1.93 2.95; H17 0.89 -3.03 2.29; C18 -1.19 -3.60 1.91; H19 -1.02 -4.36 2.70; C20 -2.64 -3.05 2.02; H21 -2.69 -2.13 2.63; H22 -3.28 -3.80 2.51; Al(s) -0.33 1.90 -0.02; Al(s) -1.89 -0.36 -0.01; Al(s) 0.41 -2.02 0.06; Al(s) 1.98 0.32 0.08; Al(s) -1.07 -4.45 0.07; Al(s) -3.41 -2.79 0.15"}, "run_times": ["a search for a fragment's poses with the learned potential PET-MAD (106 atoms): 1,192 s on 16 vCPUs (AMD EPYC).", "relaxations with a learned potential, and not DFT (106 atoms): 47 s on one shared H100.", "rev-vdW-DF2 relaxation of a slab, 6 runs (84 to 106 atoms): 53 to 539 s each on 16 vCPUs (AMD EPYC, Intel Xeon).", "rev-vdW-DF2 single point on a slab, with a search for lower electronic states, 3 runs (84 to 106 atoms): 37 to 351 s each on 16 vCPUs (AMD EPYC, Intel Xeon).", "r²SCAN+rVV10 single point on a slab, with a search for lower electronic states, 2 runs (84 to 106 atoms): 130 to 133 s each on 16 vCPUs (AMD EPYC).", "optB88-vdW single point on a slab, with a search for lower electronic states, 2 runs (84 to 106 atoms): 73 to 99 s each on 16 vCPUs (AMD EPYC, Intel Xeon).", "RPBE single point on a slab, with a search for lower electronic states, 2 runs (84 to 106 atoms): 42 to 44 s each on 16 vCPUs (Intel Xeon).", "rev-vdW-DF2 force constants of an adsorbate by finite differences in the DFT code, 4 runs (106 atoms): 358 to 1,354 s each on 16 vCPUs (AMD EPYC, Intel Xeon)."]}